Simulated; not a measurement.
{"formula": "Sr2Mg3Ag", "space_group": "R-3m", "property": "plasma frequency and Fermi velocity", "method": {"name": "r²SCAN", "program": "The DFT code and BoltzTraP2 26.3.1", "known_error": "In our tests on 28 metals, its plasma frequencies missed the measured ones by 13% in the median and were mostly too high, most of all in the magnets Fe and FeSn, at 1.7 and 2.6 times the measured."}, "notes": ["BoltzTraP2 interpolated the bands from 2255 irreducible k-points. The sums over the Fermi surface are at 300 K, without spin–orbit coupling. The plasma frequency is Drude's, unscreened. All electrons are taken to have one mean free path λ, which isn't calculated. Correlations that make electrons heavier are left out."], "structure": {"cell": {"a": 6.263, "c": 15.401}, "sites": [["Sr", "6c", 0, 0, 0.3737], ["Mg", "9d", 0.5, 0, 0.5], ["Ag", "3a", 0, 0, 0]], "relaxed_in": "r²SCAN", "starting_structure": "a calculated one from the Alexandria database"}, "values": {"plasma_frequency_eV": 4.27, "rms_fermi_velocity_1e5_m_per_s": 5.58, "resistivity_times_mean_free_path_1e-16_ohm_m2": 16.8, "lowest_plasma_frequency_eV": 4.16, "highest_plasma_frequency_eV": 4.33, "resistivity_times_mean_free_path_along_best_axis_1e-16_ohm_m2": 16.3, "resistivity_times_mean_free_path_along_worst_axis_1e-16_ohm_m2": 17.8}, "ground_state": {"method": "r²SCAN", "program": "dft", "energy_above_hull_meV_per_atom": 44, "magnetic_order": "none"}, "notes_on_the_results": {"notes": ["The plasma frequency is 4.33 eV in the ab plane and 4.16 along c, with a root mean square of 4.27. On their own k-mesh, these sums have 0.65 states per eV and atom at the Fermi level.", "The resistivity times λ is 16.3 × 10⁻¹⁶ Ω m² in the ab plane and 17.8 along c, with a harmonic mean of 16.8."]}, "run_times": {"this_property": ["r²SCAN single point with band energies, 2 runs (6 atoms, 320 k-points): 9 s (bands at 49 k-points) and 14 s (bands at 146 k-points) on 4 vCPUs (AMD EPYC).", "r²SCAN single point with band energies, 7 runs (6 atoms, 320 k-points): from 8 s (bands at 320 k-points) to 30 s (bands at 2,255 k-points) on 16 vCPUs (AMD EPYC), summing to 97 s.", "BoltzTraP2, band interpolation and Boltzmann transport, 5 runs (6 atoms, 8 bands): from 7 s (49 irreducible k-points) to 37 s (2,255 irreducible k-points) on 4 vCPUs (AMD EPYC), summing to 72 s.", "Together these used 32 vCPU-minutes."]}}